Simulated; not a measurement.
{"formula": "Ba2LaRu3O12", "space_group": "C2/m", "property": "band gap", "method": {"name": "HSE06, without phonons or spin–orbit coupling", "program": "dft", "known_error": "In our tests HSE06 left no gap in two magnets that are measured to have one of about 1 eV or more."}, "notes": ["The calculation keeps the crystal's symmetry, so it could miss a gap that needs orbitals or charges to order, or atoms to pair.", "Spin–orbit coupling, which is left out, can open a gap in a partly filled 4d or 5d shell.", "The remaining notes are on the crystal's structure and ground state.", "Without a U, r²SCAN can turn an insulating oxide or halide with moments into a metal.", "r²SCAN can give a metal moments that are too large, or that the real one lacks, and can choose the wrong order."], "caution": "The crystal's structure or ground state is in some doubt; see the notes after the results.", "values": {"band_gap_eV": 0.0}, "structure": {"cell": {"a": 12.001, "b": 7.233, "c": 6.762, "beta": 123}, "sites": [["Ba", "4i", 0.3797, 0, 0.6011], ["La", "2a", 0, 0, 0], ["Ru", "2c", 0, 0, 0.5], ["Ru", "4e", 0.25, 0.25, 0], ["O", "4i", 0.1464, 0, 0.5075], ["O", "4i", 0.3138, 0, 0.0436], ["O", "8j", 0.0661, 0.191, 0.7496], ["O", "8j", 0.1933, 0.2103, 0.2118]], "relaxed_in": "r²SCAN", "starting_structure": "a calculated one from the Alexandria database"}, "ground_state": {"method": "r²SCAN", "program": "dft", "energy_above_hull_meV_per_atom": 62, "band_gap_eV": 0.0, "magnetic_order": "antiferromagnetic", "kind_of_order_is_decided_in_this_method": false}, "notes_on_the_results": {"notes": ["The remaining notes are on the crystal's structure and ground state.", "The crystal's relaxation began in space group R-3m with 18 atoms in the primitive cell, and didn't keep that symmetry.", "The magnetic order is undecided, since the lowest states are too close to rank with confidence.", "Against the structure on which the magnetic orders were first compared, the lowest one's relaxation strains the crystal by up to 2.7% and shifts atoms by up to 0.75 Å.", "The ground state leaves out spin–orbit coupling, which is strong on Ru, and can change or remove the moments, and with them the order and any gap."]}, "run_times": {"this_property": ["HSE06 single point with band energies, 2 runs (36 atoms, 32 k-points, bands at 8 k-points, spin-polarised): 2.8 to 3.3 min each on 32 vCPUs (Intel Xeon).", "PBEsol+U single point, 6 runs (36 atoms, 9 k-points, spin-polarised): 21 to 25 s each on 4 vCPUs (Intel Xeon), summing to 2.4 min.", "PBEsol+U search for the lowest filling of the orbitals (36 atoms, 9 k-points, spin-polarised, light settings): 11 min on 4 vCPUs (Intel Xeon).", "Together these used 4.2 vCPU-hours."]}}